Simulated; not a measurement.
{"material": "amorphous Zr₀.₉Al₀.₁O₁.₉₅ on GaN", "family": "amorphous insulators on GaN and silicon carbide", "design": {"channel": "GaN", "host": "Zr", "guest": "Al", "share": 0.1, "nitrogen": 0}, "what": "one periodic stack of amorphous Zr₀.₉Al₀.₁O₁.₉₅ and GaN(0001), with two interfaces", "formula": "Al4Ga120Zr33H18N120O81", "method": "Quenched from the melt with the learned potential PET-MAD, and partly relaxed in r²SCAN with the channel's inner planes held. The barriers use this stack's line-up, HSE06 edges for the channel, and dielectric-dependent PBE0 edges for the vibrating glass. The channel is two mirrored halves, whose backs are capped with hydrogen and face each other across a gap.", "check_against_measurements": {"summary": "Barriers for holes were compared with 18 photoemission values from three groups, mostly of simple oxides on GaN. A change of insulator within one group's values was 0.63 eV off, against 1.03 eV for predicting no change, but among the metal oxides alone it was hardly better than predicting no change. Barriers for electrons failed the same check (1.6 eV off, no better than no change), and oxynitrides, the interface's own dipole and the other properties are unchecked.", "properties": {"barrier for holes": {"bar": "missed, with an error in a change of 0.63 eV, where 0.5 was allowed and predicting no change gives 1.03", "least_change_taken_as_resolved": "0.65 eV"}}, "failed": {"barrier for electrons": "an error in a change of 1.63 eV, against a bar of 0.50 and 1.60 for predicting no change"}}, "known_limit": "Against 12 measured cases on GaN and SiC, ten of this method's conduction edges were within about 0.8 eV, as often high as low. MgO's was about 3 eV too low, and that of an oxide of Al and Ti 1.5 eV too high. So a change in the barrier for electrons between insulators was no better than predicting none.", "caveats": ["By our own rule, a cell is partly crystallised if its cations' strongest Bragg peak is over half a perfect crystal's. Glassy ones have 0.15 to 0.4 of it, and some lie between.", "The hybrid's gaps of these glasses can miss those of real films by about 2 eV either way. Silica's is 9.9 eV against a measured 8.9 (Afanas'ev and Stesmans, 2000), and MgO's barriers on GaN are 2.3 eV for holes and 0.1 for electrons, against a measured 1.2 and 2.8 (Supardan and colleagues, 2019)."], "against_photoemission": "This very pair wasn't compared. In the check's ZrO₂ on GaN, the insulator's conduction edge over the channel's valence edge is 0.32 eV below one group's measured value, and the barrier for holes is 0.75 eV above one group's measured value. This design may miss by another amount.", "quench_ps": 13.8, "partly_crystallised": false, "strongest_bragg_peak_of_the_cations": 0.251, "barriers_ev": {"electrons": 1.368, "holes": 1.123}, "r2scan_gap_at_one_k_point_ev": 2.418, "largest_force_left_ev_angstrom": 0.072, "structure_from_learned_potential": {"lattice_angstrom": [[9.567, 5.524, 0.0], [-9.567, 5.524, 0.0], [0.0, 0.0, 45.723]], "sites_fractional": [["Ga", 0.0018, 0.4997, 0.6149], ["Ga", 0.1682, 0.8322, 0.6145], ["Ga", 0.0013, 0.9998, 0.6132], ["Ga", 0.1661, 0.3304, 0.6137], ["Ga", 0.3283, 0.6613, 0.6111], ["Ga", 0.3346, 0.1672, 0.6105], ["Ga", 0.505, 0.4965, 0.6143], ["Ga", 0.6694, 0.8301, 0.6122], ["Ga", 0.5005, 0.9928, 0.6119], ["Ga", 0.6656, 0.3269, 0.6148], ["Ga", 0.8352, 0.6628, 0.6149], ["Ga", 0.8334, 0.1646, 0.6157], ["N", 0.1637, 0.6662, 0.5987], ["N", 0.3344, 0.9963, 0.5996], ["N", 0.1649, 0.1643, 0.5985], ["N", 0.336, 0.4953, 0.6003], ["N", 0.5014, 0.827, 0.5985], ["N", 0.5044, 0.3317, 0.5989], ["N", 0.6707, 0.6646, 0.5996], ["N", 0.8337, 0.0, 0.6], ["N", 0.6678, 0.1634, 0.6001], ["N", 0.8317, 0.4955, 0.601], ["N", 0.0005, 0.8312, 0.6005], ["N", 0.9976, 0.3318, 0.6003], ["Ga", 0.1655, 0.6667, 0.5566], ["Ga", 0.333, 0.9987, 0.5567], ["Ga", 0.1658, 0.1665, 0.5564], ["Ga", 0.334, 0.4987, 0.5572], ["Ga", 0.5005, 0.8325, 0.5562], ["Ga", 0.5015, 0.3338, 0.5566], ["Ga", 0.6674, 0.6661, 0.557], ["Ga", 0.8335, 0.0007, 0.557], ["Ga", 0.6676, 0.167, 0.5572], ["Ga", 0.8331, 0.4994, 0.5577], ["Ga", 1.0, 0.8327, 0.5574], ["Ga", 0.9992, 0.3332, 0.5575], ["N", 0.0, 0.5, 0.5428], ["N", 0.1667, 0.8333, 0.5428], ["N", 0.0, 0.0, 0.5428], ["N", 0.1667, 0.3333, 0.5428], ["N", 0.3333, 0.6667, 0.5428], ["N", 0.3333, 0.1667, 0.5428], ["N", 0.5, 0.5, 0.5428], ["N", 0.6667, 0.8333, 0.5428], ["N", 0.5, 0.0, 0.5428], ["N", 0.6667, 0.3333, 0.5428], ["N", 0.8333, 0.6667, 0.5428], ["N", 0.8333, 0.1667, 0.5428], ["Ga", 0.0, 0.5, 0.5], ["Ga", 0.1667, 0.8333, 0.5], ["Ga", 0.0, 0.0, 0.5], ["Ga", 0.1667, 0.3333, 0.5], ["Ga", 0.3333, 0.6667, 0.5], ["Ga", 0.3333, 0.1667, 0.5], ["Ga", 0.5, 0.5, 0.5], ["Ga", 0.6667, 0.8333, 0.5], ["Ga", 0.5, 0.0, 0.5], ["Ga", 0.6667, 0.3333, 0.5], ["Ga", 0.8333, 0.6667, 0.5], ["Ga", 0.8333, 0.1667, 0.5], ["N", 0.1667, 0.6667, 0.486], ["N", 0.3333, 1.0, 0.486], ["N", 0.1667, 0.1667, 0.486], ["N", 0.3333, 0.5, 0.486], ["N", 0.5, 0.8333, 0.486], ["N", 0.5, 0.3333, 0.486], ["N", 0.6667, 0.6667, 0.486], ["N", 0.8333, 1.0, 0.486], ["N", 0.6667, 0.1667, 0.486], ["N", 0.8333, 0.5, 0.486], ["N", 0.0, 0.8333, 0.486], ["N", 1.0, 0.3333, 0.486], ["Ga", 0.1667, 0.6667, 0.4432], ["Ga", 0.3333, 1.0, 0.4432], ["Ga", 0.1667, 0.1667, 0.4432], ["Ga", 0.3333, 0.5, 0.4432], ["Ga", 0.5, 0.8333, 0.4432], ["Ga", 0.5, 0.3333, 0.4432], ["Ga", 0.6667, 0.6667, 0.4432], ["Ga", 0.8333, 1.0, 0.4432], ["Ga", 0.6667, 0.1667, 0.4432], ["Ga", 0.8333, 0.5, 0.4432], ["Ga", 0.0, 0.8333, 0.4432], ["Ga", 1.0, 0.3333, 0.4432], ["N", 0.0, 0.5, 0.4292], ["N", 0.1667, 0.8333, 0.4292], ["N", 0.0, 0.0, 0.4292], ["N", 0.1667, 0.3333, 0.4292], ["N", 0.3333, 0.6667, 0.4292], ["N", 0.3333, 0.1667, 0.4292], ["N", 0.5, 0.5, 0.4292], ["N", 0.6667, 0.8333, 0.4292], ["N", 0.5, 0.0, 0.4292], ["N", 0.6667, 0.3333, 0.4292], ["N", 0.8333, 0.6667, 0.4292], ["N", 0.8333, 0.1667, 0.4292], ["Ga", 0.0, 0.5, 0.3864], ["Ga", 0.1667, 0.8333, 0.3864], ["Ga", 0.0, 0.0, 0.3864], ["Ga", 0.1667, 0.3333, 0.3864], ["Ga", 0.3333, 0.6667, 0.3864], ["Ga", 0.3333, 0.1667, 0.3864], ["Ga", 0.5, 0.5, 0.3864], ["Ga", 0.6667, 0.8333, 0.3864], ["Ga", 0.5, 0.0, 0.3864], ["Ga", 0.6667, 0.3333, 0.3864], ["Ga", 0.8333, 0.6667, 0.3864], ["Ga", 0.8333, 0.1667, 0.3864], ["N", 0.1667, 0.6667, 0.3724], ["N", 0.3333, 1.0, 0.3724], ["N", 0.1667, 0.1667, 0.3724], ["N", 0.3333, 0.5, 0.3724], ["N", 0.5, 0.8333, 0.3724], ["N", 0.5, 0.3333, 0.3724], ["N", 0.6667, 0.6667, 0.3724], ["N", 0.8333, 1.0, 0.3724], ["N", 0.6667, 0.1667, 0.3724], ["N", 0.8333, 0.5, 0.3724], ["N", 0.0, 0.8333, 0.3724], ["N", 1.0, 0.3333, 0.3724], ["H", 0.3333, 1.0, 0.3501], ["H", 0.1667, 0.1667, 0.3501], ["H", 0.3333, 0.5, 0.3501], ["H", 0.5, 0.8333, 0.3501], ["H", 0.6667, 0.6667, 0.3501], ["H", 0.6667, 0.1667, 0.3501], ["H", 0.8333, 0.5, 0.3501], ["H", 0.0, 0.8333, 0.3501], ["H", 1.0, 0.3333, 0.3501], ["Ga", 0.9999, 0.5019, 0.0006], ["Ga", 0.1715, 0.8363, 0.0013], ["Ga", 0.0021, 0.0033, 0.0045], ["Ga", 0.1647, 0.3298, 0.0031], ["Ga", 0.3341, 0.6669, 0.0004], ["Ga", 0.3371, 0.1683, 0.0016], ["Ga", 0.4984, 0.5002, 0.9975], ["Ga", 0.6715, 0.8386, 0.9975], ["Ga", 0.5015, 0.0003, 0.9994], ["Ga", 0.666, 0.3364, 0.9978], ["Ga", 0.84, 0.6737, 0.9995], ["Ga", 0.8327, 0.1681, 0.9983], ["N", 0.1675, 0.6658, 0.0147], ["N", 0.3378, 0.0022, 0.0146], ["N", 0.1714, 0.1684, 0.0165], ["N", 0.3341, 0.5005, 0.0138], ["N", 0.503, 0.8328, 0.0134], ["N", 0.5025, 0.3382, 0.0138], ["N", 0.6674, 0.6684, 0.0115], ["N", 0.8325, 0.0039, 0.0145], ["N", 0.6667, 0.1697, 0.0128], ["N", 0.8322, 0.5023, 0.0133], ["N", 0.0052, 0.8363, 0.0156], ["N", 0.9975, 0.3335, 0.0138], ["Ga", 0.1668, 0.6662, 0.057], ["Ga", 0.3343, 0.0003, 0.057], ["Ga", 0.1679, 0.167, 0.0581], ["Ga", 0.3345, 0.5006, 0.0566], ["Ga", 0.501, 0.8334, 0.0562], ["Ga", 0.5011, 0.3347, 0.0563], ["Ga", 0.6665, 0.667, 0.0554], ["Ga", 0.832, 0.0005, 0.0569], ["Ga", 0.6667, 0.1674, 0.0559], ["Ga", 0.8325, 0.5, 0.0562], ["Ga", 0.0007, 0.8329, 0.0576], ["Ga", 0.9987, 0.3329, 0.0567], ["N", 0.0, 0.5, 0.0708], ["N", 0.1667, 0.8333, 0.0708], ["N", 0.0, 0.0, 0.0708], ["N", 0.1667, 0.3333, 0.0708], ["N", 0.3333, 0.6667, 0.0708], ["N", 0.3333, 0.1667, 0.0708], ["N", 0.5, 0.5, 0.0708], ["N", 0.6667, 0.8333, 0.0708], ["N", 0.5, 0.0, 0.0708], ["N", 0.6667, 0.3333, 0.0708], ["N", 0.8333, 0.6667, 0.0708], ["N", 0.8333, 0.1667, 0.0708], ["Ga", 0.0, 0.5, 0.1136], ["Ga", 0.1667, 0.8333, 0.1136], ["Ga", 0.0, 0.0, 0.1136], ["Ga", 0.1667, 0.3333, 0.1136], ["Ga", 0.3333, 0.6667, 0.1136], ["Ga", 0.3333, 0.1667, 0.1136], ["Ga", 0.5, 0.5, 0.1136], ["Ga", 0.6667, 0.8333, 0.1136], ["Ga", 0.5, 0.0, 0.1136], ["Ga", 0.6667, 0.3333, 0.1136], ["Ga", 0.8333, 0.6667, 0.1136], ["Ga", 0.8333, 0.1667, 0.1136], ["N", 0.1667, 0.6667, 0.1276], ["N", 0.3333, 1.0, 0.1276], ["N", 0.1667, 0.1667, 0.1276], ["N", 0.3333, 0.5, 0.1276], ["N", 0.5, 0.8333, 0.1276], ["N", 0.5, 0.3333, 0.1276], ["N", 0.6667, 0.6667, 0.1276], ["N", 0.8333, 1.0, 0.1276], ["N", 0.6667, 0.1667, 0.1276], ["N", 0.8333, 0.5, 0.1276], ["N", 0.0, 0.8333, 0.1276], ["N", 1.0, 0.3333, 0.1276], ["Ga", 0.1667, 0.6667, 0.1704], ["Ga", 0.3333, 1.0, 0.1704], ["Ga", 0.1667, 0.1667, 0.1704], ["Ga", 0.3333, 0.5, 0.1704], ["Ga", 0.5, 0.8333, 0.1704], ["Ga", 0.5, 0.3333, 0.1704], ["Ga", 0.6667, 0.6667, 0.1704], ["Ga", 0.8333, 1.0, 0.1704], ["Ga", 0.6667, 0.1667, 0.1704], ["Ga", 0.8333, 0.5, 0.1704], ["Ga", 0.0, 0.8333, 0.1704], ["Ga", 1.0, 0.3333, 0.1704], ["N", 0.0, 0.5, 0.1844], ["N", 0.1667, 0.8333, 0.1844], ["N", 0.0, 0.0, 0.1844], ["N", 0.1667, 0.3333, 0.1844], ["N", 0.3333, 0.6667, 0.1844], ["N", 0.3333, 0.1667, 0.1844], ["N", 0.5, 0.5, 0.1844], ["N", 0.6667, 0.8333, 0.1844], ["N", 0.5, 0.0, 0.1844], ["N", 0.6667, 0.3333, 0.1844], ["N", 0.8333, 0.6667, 0.1844], ["N", 0.8333, 0.1667, 0.1844], ["Ga", 0.0, 0.5, 0.2272], ["Ga", 0.1667, 0.8333, 0.2272], ["Ga", 0.0, 0.0, 0.2272], ["Ga", 0.1667, 0.3333, 0.2272], ["Ga", 0.3333, 0.6667, 0.2272], ["Ga", 0.3333, 0.1667, 0.2272], ["Ga", 0.5, 0.5, 0.2272], ["Ga", 0.6667, 0.8333, 0.2272], ["Ga", 0.5, 0.0, 0.2272], ["Ga", 0.6667, 0.3333, 0.2272], ["Ga", 0.8333, 0.6667, 0.2272], ["Ga", 0.8333, 0.1667, 0.2272], ["N", 0.1667, 0.6667, 0.2412], ["N", 0.3333, 1.0, 0.2412], ["N", 0.1667, 0.1667, 0.2412], ["N", 0.3333, 0.5, 0.2412], ["N", 0.5, 0.8333, 0.2412], ["N", 0.5, 0.3333, 0.2412], ["N", 0.6667, 0.6667, 0.2412], ["N", 0.8333, 1.0, 0.2412], ["N", 0.6667, 0.1667, 0.2412], ["N", 0.8333, 0.5, 0.2412], ["N", 0.0, 0.8333, 0.2412], ["N", 1.0, 0.3333, 0.2412], ["H", 0.3333, 1.0, 0.2635], ["H", 0.1667, 0.1667, 0.2635], ["H", 0.3333, 0.5, 0.2635], ["H", 0.5, 0.8333, 0.2635], ["H", 0.6667, 0.6667, 0.2635], ["H", 0.6667, 0.1667, 0.2635], ["H", 0.8333, 0.5, 0.2635], ["H", 0.0, 0.8333, 0.2635], ["H", 1.0, 0.3333, 0.2635], ["O", 0.4779, 0.8628, 0.9112], ["O", 0.8116, 0.9794, 0.9072], ["O", 0.0642, 0.1767, 0.8163], ["Zr", 0.0654, 0.0052, 0.733], ["Al", 0.1208, 0.6911, 0.8405], ["Zr", 0.8942, 0.8947, 0.9332], ["O", 0.5202, 0.9729, 0.6515], ["O", 0.1938, 0.5109, 0.7636], ["Zr", 0.8781, 0.3627, 0.7372], ["O", 0.0187, 0.534, 0.6543], ["O", 0.9773, 0.5772, 0.754], ["O", 0.7166, 0.9836, 0.8527], ["Zr", 0.4093, 0.9563, 0.8064], ["Zr", 0.6599, 0.8109, 0.8313], ["O", 0.1174, 0.1354, 0.7669], ["O", 0.8645, 0.9109, 0.8186], ["O", 0.6721, 0.308, 0.6569], ["Zr", 0.1384, 0.3219, 0.7836], ["O", 0.684, 0.2271, 0.7238], ["O", 0.3308, 0.1743, 0.9613], ["O", 0.2881, 0.7604, 0.7791], ["O", 0.0573, 0.195, 0.8822], ["O", 0.1069, 0.0323, 0.9174], ["O", 0.7857, 0.414, 0.8537], ["Zr", 0.1461, 0.3939, 0.8657], ["O", 0.4746, 0.0074, 0.7606], ["O", 0.2282, 0.4604, 0.8182], ["Al", 0.1744, 0.1616, 0.9466], ["Zr", 0.0067, 0.1824, 0.6806], ["Zr", 0.4059, 0.8234, 0.7377], ["O", 0.5527, 0.4944, 0.6528], ["O", 0.9805, 0.9927, 0.6539], ["O", 0.8624, 0.5185, 0.7069], ["Zr", 0.0225, 0.6827, 0.9345], ["O", 0.1574, 0.3074, 0.963], ["O", 0.8135, 0.1777, 0.9573], ["Zr", 0.4947, 0.5114, 0.8625], ["Zr", 0.6679, 0.468, 0.6804], ["Zr", 0.4829, 0.7713, 0.6731], ["O", 0.8455, 0.664, 0.6568], ["O", 0.6436, 0.3408, 0.9576], ["O", 0.0173, 0.0304, 0.9652], ["Zr", 0.6693, 0.0083, 0.9288], ["O", 0.939, 0.3122, 0.7785], ["Al", 0.3435, 0.8215, 0.9424], ["O", 0.3839, 0.4424, 0.7697], ["O", 0.2996, 0.3375, 0.86], ["O", 0.6772, 0.5784, 0.7629], ["O", 0.8896, 0.7242, 0.9607], ["O", 0.1571, 0.1438, 0.6984], ["O", 0.3288, 0.176, 0.6497], ["O", 0.1946, 0.8213, 0.9619], ["O", 0.9754, 0.2997, 0.7126], ["Zr", 0.8375, 0.8291, 0.6789], ["O", 0.5173, 0.8312, 0.8062], ["O", 0.4482, 0.2408, 0.7754], ["O", 0.0954, 0.0175, 0.8505], ["Zr", 0.4689, 0.169, 0.7376], ["O", 0.3282, 0.659, 0.9589], ["O", 0.0769, 0.3983, 0.9133], ["O", 0.9981, 0.8118, 0.7064], ["O", 0.1673, 0.8509, 0.6564], ["O", 0.2887, 0.2982, 0.9191], ["Zr", 0.3465, 0.7347, 0.8793], ["O", 0.6691, 0.8113, 0.6542], ["Zr", 0.2757, 0.4729, 0.9359], ["Zr", 0.564, 0.4192, 0.7951], ["Zr", 0.0649, 0.6728, 0.6834], ["Zr", 0.2569, 0.0433, 0.6798], ["O", 0.5393, 0.11, 0.835], ["O", 0.9847, 0.7158, 0.8491], ["O", 0.9728, 0.8469, 0.7653], ["O", 0.4228, 0.179, 0.8937], ["O", 0.1453, 0.5791, 0.8643], ["Zr", 0.0692, 0.9923, 0.8048], ["Zr", 0.8764, 0.3878, 0.8165], ["O", 0.8889, 0.5132, 0.9086], ["O", 0.3172, 0.6756, 0.6503], ["O", 0.5541, 0.9266, 0.7057], ["O", 0.4946, 0.9688, 0.9596], ["Zr", 0.5932, 0.2457, 0.8667], ["O", 0.8198, 0.1483, 0.6577], ["O", 0.7051, 0.6797, 0.8597], ["O", 0.5337, 0.5843, 0.8147], ["O", 0.2397, 0.7365, 0.7102], ["O", 0.926, 0.762, 0.9068], ["O", 0.9445, 0.2859, 0.8448], ["O", 0.2612, 0.0279, 0.729], ["O", 0.5286, 0.3787, 0.7158], ["Zr", 0.4921, 0.3315, 0.9323], ["O", 0.3352, 0.5406, 0.8943], ["O", 0.4653, 0.4811, 0.9564], ["O", 0.491, 0.7114, 0.7539], ["O", 0.236, 0.9676, 0.8036], ["O", 0.4415, 0.6189, 0.701], ["Zr", 0.2184, 0.1442, 0.882], ["O", 0.8906, 0.9831, 0.7095], ["Zr", 0.8616, 0.6675, 0.7411], ["Zr", 0.8867, 0.3467, 0.9274], ["Zr", 0.9232, 0.0834, 0.8506], ["O", 0.5966, 0.4559, 0.8951], ["O", 0.7128, 0.6581, 0.7086], ["Zr", 0.6389, 0.1222, 0.6804], ["O", 0.2129, 0.7386, 0.9132], ["O", 0.536, 0.3679, 0.8389], ["O", 0.1313, 0.3092, 0.6526], ["O", 0.9838, 0.505, 0.96], ["O", 0.7095, 0.1965, 0.9038], ["O", 0.0486, 0.5793, 0.8097], ["O", 0.7328, 0.3882, 0.791], ["Al", 0.1229, 0.614, 0.7744], ["Zr", 0.5103, 0.5483, 0.7328], ["O", 0.7116, 0.8751, 0.9576], ["Zr", 0.829, 0.6099, 0.8752], ["Zr", 0.3877, 0.6204, 0.7926], ["O", 0.4547, 0.1092, 0.6927], ["O", 0.3004, 0.8211, 0.8428], ["O", 0.4791, 0.6956, 0.8569]]}, "structure_after_r2scan": {"lattice_angstrom": [[9.567, 5.524, 0.0], [-9.567, 5.524, 0.0], [0.0, 0.0, 45.723]], "sites_fractional": [["Ga", 0.0014, 0.5007, 0.615], ["Ga", 0.1675, 0.8331, 0.6147], ["Ga", 0.9999, 0.9999, 0.6131], ["Ga", 0.1652, 0.3308, 0.6136], ["Ga", 0.3281, 0.6615, 0.6111], ["Ga", 0.3334, 0.1677, 0.6106], ["Ga", 0.5036, 0.4972, 0.6146], ["Ga", 0.6687, 0.8305, 0.612], ["Ga", 0.5, 0.9942, 0.6119], ["Ga", 0.6654, 0.3283, 0.6149], ["Ga", 0.8341, 0.6634, 0.6151], ["Ga", 0.8322, 0.1651, 0.6156], ["N", 0.1639, 0.6674, 0.5989], ["N", 0.3337, 0.997, 0.5996], ["N", 0.1637, 0.1647, 0.5985], ["N", 0.3351, 0.4955, 0.6001], ["N", 0.5011, 0.8282, 0.5985], ["N", 0.5039, 0.3326, 0.5991], ["N", 0.6698, 0.6649, 0.5996], ["N", 0.8326, 0.0005, 0.5998], ["N", 0.6671, 0.1644, 0.6001], ["N", 0.8315, 0.4965, 0.6009], ["N", 0.9999, 0.8315, 0.6005], ["N", 0.9967, 0.3326, 0.6003], ["Ga", 0.1655, 0.6669, 0.5567], ["Ga", 0.3329, 0.9988, 0.5568], ["Ga", 0.1657, 0.1666, 0.5564], ["Ga", 0.3339, 0.4987, 0.5572], ["Ga", 0.5005, 0.8327, 0.5563], ["Ga", 0.5015, 0.3341, 0.5568], ["Ga", 0.6673, 0.6661, 0.557], ["Ga", 0.8334, 0.0008, 0.557], ["Ga", 0.6675, 0.1672, 0.5572], ["Ga", 0.8331, 0.4996, 0.5578], ["Ga", 0.9998, 0.8327, 0.5574], ["Ga", 0.9991, 0.3334, 0.5575], ["N", 0.0, 0.5, 0.5428], ["N", 0.1667, 0.8333, 0.5428], ["N", 0.0, 0.0, 0.5428], ["N", 0.1667, 0.3333, 0.5428], ["N", 0.3333, 0.6667, 0.5428], ["N", 0.3333, 0.1667, 0.5428], ["N", 0.5, 0.5, 0.5428], ["N", 0.6667, 0.8333, 0.5428], ["N", 0.5, 0.0, 0.5428], ["N", 0.6667, 0.3333, 0.5428], ["N", 0.8333, 0.6667, 0.5428], ["N", 0.8333, 0.1667, 0.5428], ["Ga", 0.0, 0.5, 0.5], ["Ga", 0.1667, 0.8333, 0.5], ["Ga", 0.0, 0.0, 0.5], ["Ga", 0.1667, 0.3333, 0.5], ["Ga", 0.3333, 0.6667, 0.5], ["Ga", 0.3333, 0.1667, 0.5], ["Ga", 0.5, 0.5, 0.5], ["Ga", 0.6667, 0.8333, 0.5], ["Ga", 0.5, 0.0, 0.5], ["Ga", 0.6667, 0.3333, 0.5], ["Ga", 0.8333, 0.6667, 0.5], ["Ga", 0.8333, 0.1667, 0.5], ["N", 0.1667, 0.6667, 0.486], ["N", 0.3333, 1.0, 0.486], ["N", 0.1667, 0.1667, 0.486], ["N", 0.3333, 0.5, 0.486], ["N", 0.5, 0.8333, 0.486], ["N", 0.5, 0.3333, 0.486], ["N", 0.6667, 0.6667, 0.486], ["N", 0.8333, 1.0, 0.486], ["N", 0.6667, 0.1667, 0.486], ["N", 0.8333, 0.5, 0.486], ["N", 0.0, 0.8333, 0.486], ["N", 1.0, 0.3333, 0.486], ["Ga", 0.1667, 0.6667, 0.4432], ["Ga", 0.3333, 1.0, 0.4432], ["Ga", 0.1667, 0.1667, 0.4432], ["Ga", 0.3333, 0.5, 0.4432], ["Ga", 0.5, 0.8333, 0.4432], ["Ga", 0.5, 0.3333, 0.4432], ["Ga", 0.6667, 0.6667, 0.4432], ["Ga", 0.8333, 1.0, 0.4432], ["Ga", 0.6667, 0.1667, 0.4432], ["Ga", 0.8333, 0.5, 0.4432], ["Ga", 0.0, 0.8333, 0.4432], ["Ga", 1.0, 0.3333, 0.4432], ["N", 0.0, 0.5, 0.4292], ["N", 0.1667, 0.8333, 0.4292], ["N", 0.0, 0.0, 0.4292], ["N", 0.1667, 0.3333, 0.4292], ["N", 0.3333, 0.6667, 0.4292], ["N", 0.3333, 0.1667, 0.4292], ["N", 0.5, 0.5, 0.4292], ["N", 0.6667, 0.8333, 0.4292], ["N", 0.5, 0.0, 0.4292], ["N", 0.6667, 0.3333, 0.4292], ["N", 0.8333, 0.6667, 0.4292], ["N", 0.8333, 0.1667, 0.4292], ["Ga", 0.0, 0.5, 0.3864], ["Ga", 0.1667, 0.8333, 0.3864], ["Ga", 0.0, 0.0, 0.3864], ["Ga", 0.1667, 0.3333, 0.3864], ["Ga", 0.3333, 0.6667, 0.3864], ["Ga", 0.3333, 0.1667, 0.3864], ["Ga", 0.5, 0.5, 0.3864], ["Ga", 0.6667, 0.8333, 0.3864], ["Ga", 0.5, 0.0, 0.3864], ["Ga", 0.6667, 0.3333, 0.3864], ["Ga", 0.8333, 0.6667, 0.3864], ["Ga", 0.8333, 0.1667, 0.3864], ["N", 0.1667, 0.6667, 0.3724], ["N", 0.3333, 1.0, 0.3724], ["N", 0.1667, 0.1667, 0.3724], ["N", 0.3333, 0.5, 0.3724], ["N", 0.5, 0.8333, 0.3724], ["N", 0.5, 0.3333, 0.3724], ["N", 0.6667, 0.6667, 0.3724], ["N", 0.8333, 1.0, 0.3724], ["N", 0.6667, 0.1667, 0.3724], ["N", 0.8333, 0.5, 0.3724], ["N", 0.0, 0.8333, 0.3724], ["N", 1.0, 0.3333, 0.3724], ["H", 0.3333, 1.0, 0.3501], ["H", 0.1667, 0.1667, 0.3501], ["H", 0.3333, 0.5, 0.3501], ["H", 0.5, 0.8333, 0.3501], ["H", 0.6667, 0.6667, 0.3501], ["H", 0.6667, 0.1667, 0.3501], ["H", 0.8333, 0.5, 0.3501], ["H", 0.0, 0.8333, 0.3501], ["H", 1.0, 0.3333, 0.3501], ["Ga", 0.9987, 0.5026, 0.0006], ["Ga", 0.1703, 0.8367, 0.0013], ["Ga", 0.0011, 0.0038, 0.0043], ["Ga", 0.1637, 0.3304, 0.003], ["Ga", 0.3331, 0.6674, 0.0003], ["Ga", 0.3358, 0.1684, 0.0014], ["Ga", 0.4972, 0.5006, 0.9976], ["Ga", 0.6706, 0.8391, 0.9975], ["Ga", 0.5005, 0.0004, 0.9994], ["Ga", 0.6648, 0.3366, 0.9978], ["Ga", 0.8389, 0.6743, 0.9994], ["Ga", 0.8315, 0.1687, 0.9982], ["N", 0.1667, 0.6664, 0.0146], ["N", 0.337, 0.0027, 0.0145], ["N", 0.1705, 0.1688, 0.0163], ["N", 0.3331, 0.5011, 0.0138], ["N", 0.5021, 0.8332, 0.0134], ["N", 0.5013, 0.3384, 0.0137], ["N", 0.6665, 0.6689, 0.0116], ["N", 0.8318, 0.0045, 0.0144], ["N", 0.6657, 0.17, 0.0128], ["N", 0.8312, 0.5029, 0.0133], ["N", 0.0044, 0.8371, 0.0154], ["N", 0.9966, 0.3341, 0.0137], ["Ga", 0.1667, 0.6663, 0.057], ["Ga", 0.3342, 0.0004, 0.0569], ["Ga", 0.1678, 0.167, 0.0581], ["Ga", 0.3343, 0.5007, 0.0566], ["Ga", 0.5008, 0.8335, 0.0562], ["Ga", 0.5008, 0.3347, 0.0563], ["Ga", 0.6664, 0.667, 0.0555], ["Ga", 0.8319, 0.0007, 0.0568], ["Ga", 0.6664, 0.1674, 0.0559], ["Ga", 0.8323, 0.5001, 0.0562], ["Ga", 0.0006, 0.8331, 0.0575], ["Ga", 0.9985, 0.333, 0.0567], ["N", 0.0, 0.5, 0.0708], ["N", 0.1667, 0.8333, 0.0708], ["N", 0.0, 0.0, 0.0708], ["N", 0.1667, 0.3333, 0.0708], ["N", 0.3333, 0.6667, 0.0708], ["N", 0.3333, 0.1667, 0.0708], ["N", 0.5, 0.5, 0.0708], ["N", 0.6667, 0.8333, 0.0708], ["N", 0.5, 0.0, 0.0708], ["N", 0.6667, 0.3333, 0.0708], ["N", 0.8333, 0.6667, 0.0708], ["N", 0.8333, 0.1667, 0.0708], ["Ga", 0.0, 0.5, 0.1136], ["Ga", 0.1667, 0.8333, 0.1136], ["Ga", 0.0, 0.0, 0.1136], ["Ga", 0.1667, 0.3333, 0.1136], ["Ga", 0.3333, 0.6667, 0.1136], ["Ga", 0.3333, 0.1667, 0.1136], ["Ga", 0.5, 0.5, 0.1136], ["Ga", 0.6667, 0.8333, 0.1136], ["Ga", 0.5, 0.0, 0.1136], ["Ga", 0.6667, 0.3333, 0.1136], ["Ga", 0.8333, 0.6667, 0.1136], ["Ga", 0.8333, 0.1667, 0.1136], ["N", 0.1667, 0.6667, 0.1276], ["N", 0.3333, 1.0, 0.1276], ["N", 0.1667, 0.1667, 0.1276], ["N", 0.3333, 0.5, 0.1276], ["N", 0.5, 0.8333, 0.1276], ["N", 0.5, 0.3333, 0.1276], ["N", 0.6667, 0.6667, 0.1276], ["N", 0.8333, 1.0, 0.1276], ["N", 0.6667, 0.1667, 0.1276], ["N", 0.8333, 0.5, 0.1276], ["N", 0.0, 0.8333, 0.1276], ["N", 1.0, 0.3333, 0.1276], ["Ga", 0.1667, 0.6667, 0.1704], ["Ga", 0.3333, 1.0, 0.1704], ["Ga", 0.1667, 0.1667, 0.1704], ["Ga", 0.3333, 0.5, 0.1704], ["Ga", 0.5, 0.8333, 0.1704], ["Ga", 0.5, 0.3333, 0.1704], ["Ga", 0.6667, 0.6667, 0.1704], ["Ga", 0.8333, 1.0, 0.1704], ["Ga", 0.6667, 0.1667, 0.1704], ["Ga", 0.8333, 0.5, 0.1704], ["Ga", 0.0, 0.8333, 0.1704], ["Ga", 1.0, 0.3333, 0.1704], ["N", 0.0, 0.5, 0.1844], ["N", 0.1667, 0.8333, 0.1844], ["N", 0.0, 0.0, 0.1844], ["N", 0.1667, 0.3333, 0.1844], ["N", 0.3333, 0.6667, 0.1844], ["N", 0.3333, 0.1667, 0.1844], ["N", 0.5, 0.5, 0.1844], ["N", 0.6667, 0.8333, 0.1844], ["N", 0.5, 0.0, 0.1844], ["N", 0.6667, 0.3333, 0.1844], ["N", 0.8333, 0.6667, 0.1844], ["N", 0.8333, 0.1667, 0.1844], ["Ga", 0.0, 0.5, 0.2272], ["Ga", 0.1667, 0.8333, 0.2272], ["Ga", 0.0, 0.0, 0.2272], ["Ga", 0.1667, 0.3333, 0.2272], ["Ga", 0.3333, 0.6667, 0.2272], ["Ga", 0.3333, 0.1667, 0.2272], ["Ga", 0.5, 0.5, 0.2272], ["Ga", 0.6667, 0.8333, 0.2272], ["Ga", 0.5, 0.0, 0.2272], ["Ga", 0.6667, 0.3333, 0.2272], ["Ga", 0.8333, 0.6667, 0.2272], ["Ga", 0.8333, 0.1667, 0.2272], ["N", 0.1667, 0.6667, 0.2412], ["N", 0.3333, 1.0, 0.2412], ["N", 0.1667, 0.1667, 0.2412], ["N", 0.3333, 0.5, 0.2412], ["N", 0.5, 0.8333, 0.2412], ["N", 0.5, 0.3333, 0.2412], ["N", 0.6667, 0.6667, 0.2412], ["N", 0.8333, 1.0, 0.2412], ["N", 0.6667, 0.1667, 0.2412], ["N", 0.8333, 0.5, 0.2412], ["N", 0.0, 0.8333, 0.2412], ["N", 1.0, 0.3333, 0.2412], ["H", 0.3333, 1.0, 0.2635], ["H", 0.1667, 0.1667, 0.2635], ["H", 0.3333, 0.5, 0.2635], ["H", 0.5, 0.8333, 0.2635], ["H", 0.6667, 0.6667, 0.2635], ["H", 0.6667, 0.1667, 0.2635], ["H", 0.8333, 0.5, 0.2635], ["H", 0.0, 0.8333, 0.2635], ["H", 1.0, 0.3333, 0.2635], ["O", 0.4753, 0.8629, 0.9112], ["O", 0.809, 0.9802, 0.9073], ["O", 0.0628, 0.1786, 0.8157], ["Zr", 0.061, 0.0064, 0.7328], ["Al", 0.118, 0.6923, 0.8403], ["Zr", 0.8919, 0.8954, 0.9331], ["O", 0.5173, 0.9756, 0.6517], ["O", 0.1962, 0.5142, 0.7629], ["Zr", 0.8759, 0.3651, 0.7373], ["O", 0.0186, 0.5375, 0.6542], ["O", 0.9777, 0.5807, 0.7534], ["O", 0.7153, 0.984, 0.8528], ["Zr", 0.4056, 0.9561, 0.8057], ["Zr", 0.6581, 0.8114, 0.8315], ["O", 0.1147, 0.1371, 0.7663], ["O", 0.8618, 0.9127, 0.8183], ["O", 0.6689, 0.312, 0.6567], ["Zr", 0.1382, 0.3239, 0.7832], ["O", 0.6811, 0.2306, 0.7237], ["O", 0.3288, 0.1752, 0.9611], ["O", 0.2888, 0.7587, 0.7788], ["O", 0.056, 0.1977, 0.882], ["O", 0.1046, 0.0338, 0.9171], ["O", 0.7831, 0.4141, 0.8537], ["Zr", 0.1443, 0.395, 0.8651], ["O", 0.468, 0.0002, 0.7594], ["O", 0.223, 0.4607, 0.8182], ["Al", 0.172, 0.1624, 0.9463], ["Zr", 0.0031, 0.1853, 0.6804], ["Zr", 0.4054, 0.8108, 0.7367], ["O", 0.5454, 0.4973, 0.6534], ["O", 0.9754, 0.9919, 0.6535], ["O", 0.8564, 0.5203, 0.7069], ["Zr", 0.0205, 0.6838, 0.9347], ["O", 0.1562, 0.3079, 0.963], ["O", 0.8111, 0.1787, 0.9573], ["Zr", 0.4926, 0.5136, 0.863], ["Zr", 0.6606, 0.4686, 0.6809], ["Zr", 0.4848, 0.7801, 0.6725], ["O", 0.8409, 0.6646, 0.6567], ["O", 0.6426, 0.341, 0.9575], ["O", 0.0154, 0.031, 0.9649], ["Zr", 0.6661, 0.0083, 0.9289], ["O", 0.9394, 0.3181, 0.7779], ["Al", 0.3409, 0.8216, 0.9423], ["O", 0.3815, 0.4415, 0.7701], ["O", 0.2978, 0.3392, 0.8597], ["O", 0.6728, 0.5767, 0.7627], ["O", 0.8865, 0.7244, 0.9607], ["O", 0.1511, 0.1427, 0.6976], ["O", 0.3228, 0.1753, 0.6495], ["O", 0.1922, 0.8224, 0.9618], ["O", 0.9706, 0.3011, 0.7122], ["Zr", 0.8354, 0.8305, 0.679], ["O", 0.5142, 0.835, 0.8074], ["O", 0.4491, 0.2379, 0.7759], ["O", 0.0939, 0.0206, 0.8502], ["Zr", 0.4643, 0.1631, 0.7381], ["O", 0.3253, 0.6591, 0.9588], ["O", 0.074, 0.3994, 0.9135], ["O", 0.9927, 0.8127, 0.7061], ["O", 0.1655, 0.8519, 0.6564], ["O", 0.2862, 0.2994, 0.9189], ["Zr", 0.3436, 0.7362, 0.8791], ["O", 0.6671, 0.8128, 0.654], ["Zr", 0.2711, 0.4728, 0.9357], ["Zr", 0.5604, 0.4189, 0.7955], ["Zr", 0.0604, 0.6735, 0.6838], ["Zr", 0.2543, 0.0442, 0.6798], ["O", 0.5339, 0.1114, 0.8346], ["O", 0.9794, 0.7131, 0.8488], ["O", 0.9667, 0.848, 0.7648], ["O", 0.4205, 0.1808, 0.8933], ["O", 0.1434, 0.5804, 0.864], ["Zr", 0.0657, 0.9936, 0.8045], ["Zr", 0.8752, 0.3912, 0.8167], ["O", 0.8871, 0.5144, 0.9086], ["O", 0.3206, 0.6723, 0.6503], ["O", 0.5514, 0.934, 0.7056], ["O", 0.4917, 0.9689, 0.9596], ["Zr", 0.5904, 0.2449, 0.8667], ["O", 0.8163, 0.1498, 0.6573], ["O", 0.7021, 0.6812, 0.8601], ["O", 0.5326, 0.5855, 0.8148], ["O", 0.2332, 0.7385, 0.7103], ["O", 0.9239, 0.7626, 0.9067], ["O", 0.9418, 0.2862, 0.8442], ["O", 0.2572, 0.0319, 0.7284], ["O", 0.5218, 0.3833, 0.7157], ["Zr", 0.4909, 0.334, 0.9328], ["O", 0.3324, 0.5413, 0.8943], ["O", 0.4639, 0.4817, 0.9566], ["O", 0.5007, 0.7151, 0.7571], ["O", 0.2281, 0.9612, 0.8027], ["O", 0.4371, 0.6462, 0.7057], ["Zr", 0.2164, 0.1461, 0.8819], ["O", 0.887, 0.9856, 0.709], ["Zr", 0.8576, 0.6681, 0.7414], ["Zr", 0.8829, 0.3472, 0.9275], ["Zr", 0.9216, 0.0855, 0.8504], ["O", 0.5942, 0.4588, 0.8957], ["O", 0.7071, 0.6608, 0.7087], ["Zr", 0.6374, 0.1272, 0.6809], ["O", 0.2104, 0.7392, 0.9131], ["O", 0.5358, 0.3712, 0.8392], ["O", 0.1285, 0.311, 0.6524], ["O", 0.9819, 0.5063, 0.96], ["O", 0.7063, 0.1969, 0.9039], ["O", 0.0473, 0.5819, 0.8093], ["O", 0.7326, 0.393, 0.7911], ["Al", 0.1223, 0.6147, 0.7741], ["Zr", 0.5073, 0.5522, 0.7337], ["O", 0.7081, 0.8749, 0.9576], ["Zr", 0.8256, 0.6096, 0.8755], ["Zr", 0.3857, 0.6231, 0.794], ["O", 0.454, 0.1159, 0.6923], ["O", 0.297, 0.8226, 0.8429], ["O", 0.4731, 0.6943, 0.8562]]}, "definitions": "The barrier for holes is the channel's valence edge less the insulator's, and that for electrons is the insulator's conduction edge less the channel's. By our own rule, the glass's valence edge passes over one filled level for every 20 anions, which in oxides usually puts it 0.2 to 0.7 eV under the highest, and with nitrogen can put it further. Its conduction edge passes over up to as many empty levels that are spread over fewer than ten atoms.", "run_times": ["r²SCAN and HSE06 on the channel's crystal (4 atoms): 11 s on 16 vCPUs (Intel Xeon).", "melt, quench and vibrations of the glass with PET-MAD, 6 runs (103 atoms): 2,084 to 2,220 s each on 4 vCPUs (AMD EPYC).", "r²SCAN relaxation of the glass in the DFT code, 6 runs (103 atoms): 127 to 911 s each on 16 vCPUs (AMD EPYC, Intel Xeon).", "levels of the glass in the DFT code, once with HSE06 and twice with dielectric-dependent PBE0, 6 runs (103 atoms): 203 to 425 s each on 16 vCPUs (AMD EPYC, Intel Xeon).", "melt and quench of the insulator on the channel with PET-MAD, 10 runs (286 atoms): 629 to 1,552 s each on 16 vCPUs (AMD EPYC, Intel Xeon).", "r²SCAN relaxation of the stack in the DFT code, 10 runs (376 atoms): 419 to 1,064 s each on 16 vCPUs (AMD EPYC, Intel Xeon)."]}